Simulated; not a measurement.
{"formula": "AgTe2Se", "space_group": "I4mm", "property": "plasma frequency and Fermi velocity", "method": {"name": "r²SCAN+rVV10", "program": "The DFT code and BoltzTraP2 26.3.1", "known_error": "In our tests on 28 metals, its plasma frequencies missed the measured ones by 13% in the median and were mostly too high, most of all in the magnets Fe and FeSn, at 1.7 and 2.6 times the measured."}, "notes": ["BoltzTraP2 interpolated the bands from 525 irreducible k-points. The sums over the Fermi surface are at 300 K, without spin–orbit coupling. The plasma frequency is Drude's, unscreened. All electrons are taken to have one mean free path λ, which isn't calculated. Correlations that make electrons heavier are left out."], "values": {"plasma_frequency_eV": 5.52, "rms_fermi_velocity_1e5_m_per_s": 10.8, "resistivity_times_mean_free_path_1e-16_ohm_m2": 19.8, "lowest_plasma_frequency_eV": 2.86, "highest_plasma_frequency_eV": 6.45, "resistivity_times_mean_free_path_along_best_axis_1e-16_ohm_m2": 15.9, "resistivity_times_mean_free_path_along_worst_axis_1e-16_ohm_m2": 38.9}, "structure": {"cell": {"a": 4.188, "c": 11.712}, "sites": [["Ag", "2a", 0, 0, 0], ["Te", "2a", 0, 0, 0.2553], ["Te", "2a", 0, 0, 0.5021], ["Se", "2a", 0, 0, 0.7562]], "relaxed_in": "r²SCAN+rVV10", "starting_structure": "a calculated one from the Alexandria database"}, "ground_state": {"method": "r²SCAN+rVV10", "program": "dft", "energy_above_hull_meV_per_atom": 39, "magnetic_order": "none"}, "notes_on_the_results": {"notes": ["The plasma frequency is 6.45 eV in the ab plane and 2.86 along c, with a root mean square of 5.52. On their own k-mesh, these sums have 0.26 states per eV and atom at the Fermi level.", "The resistivity times λ is 15.9 × 10⁻¹⁶ Ω m² in the ab plane and 38.9 along c, with a harmonic mean of 19.8."]}, "run_times": {"this_property": ["r²SCAN+rVV10 single point with band energies, 4 runs (4 atoms, 512 k-points): from 16 s (bands at 87 k-points) to 35 s (bands at 320 k-points) on 4 vCPUs (AMD EPYC), summing to 1.8 min.", "r²SCAN+rVV10 single point with band energies (4 atoms, 512 k-points, bands at 525 k-points): 7 s on 16 vCPUs (AMD EPYC).", "BoltzTraP2, band interpolation and Boltzmann transport, 3 runs (4 atoms, 3 bands): from 9 s (87 irreducible k-points) to 9 s (525 irreducible k-points) on 4 vCPUs (AMD EPYC), summing to 27 s.", "Together these used 11 vCPU-minutes."]}}